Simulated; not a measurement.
{"formula": "Hg2SnSe4", "space_group": "I-4", "property": "infrared spectrum", "method": {"name": "r²SCAN+rVV10, from the harmonic vibrations at Γ and the Born charges, with the response to a field in r²SCAN", "program": "dft", "known_error": "In our tests of r²SCAN on 200 measured infrared and Raman lines of 41 crystals, half of the frequencies were within 1.6% and nine in ten within 7%, soft ones worst, but no intensity was compared with a measurement."}, "notes": ["By symmetry, the optical modes are 3A, seen in Raman spectra alone; and 5B + 5E, seen in both Raman and infrared spectra.", "Only a few kinds of bond are examined in naming a mode's motion, so it may also stretch others.", "The lines are at their harmonic, transverse frequencies. Stability away from Γ wasn't calculated. Intensities are areas, averaged over directions and for a mole of the formula as it's written. A relative one has the largest as 100, and is null where symmetry forbids the line. Brackets give the direction of the field that is absorbed. Only the main shares of the kinetic energy are given.", "The values leave out spin–orbit coupling.", "The remaining notes are on the crystal's structure and ground state.", "Without spin–orbit coupling, a narrow gap in r²SCAN+rVV10 of a compound of Sb, Te, Hg or Tl can be too wide as well as too narrow.", "With spin–orbit coupling a gap in r²SCAN+rVV10 is usually too narrow, so it needn't be nearer the real one than the gap without."], "caution": "Some of these results are doubtful; see the notes after them.", "values": {"infrared_active_lines": 10, "strongest_line_cm-1": 129, "its_intensity_km_per_mol": 407, "total_intensity_km_per_mol": 1263, "highest_polar_longitudinal_frequency_cm-1": 246, "lines": [{"frequency_cm-1": 34, "symmetry": "E (⊥ c)", "relative_intensity": 2, "raman_active": true, "kinetic_energy": "Hg 80%, Se 19%"}, {"frequency_cm-1": 44, "symmetry": "B (∥ c)", "relative_intensity": 3, "raman_active": true, "kinetic_energy": "Hg 81%"}, {"frequency_cm-1": 50, "symmetry": "B (∥ c)", "relative_intensity": 14, "raman_active": true, "kinetic_energy": "Hg 45%, Se 32%, Sn 23%"}, {"frequency_cm-1": 70, "symmetry": "E (⊥ c)", "relative_intensity": 9, "raman_active": true, "kinetic_energy": "Se 36%, Sn 35%, Hg 28%"}, {"frequency_cm-1": 129, "symmetry": "E (⊥ c)", "relative_intensity": 100, "raman_active": true, "kinetic_energy": "Se 71%, Hg 26%", "motion": "stretches Hg–Se"}, {"frequency_cm-1": 131, "symmetry": "A", "relative_intensity": null, "raman_active": true, "kinetic_energy": "Se 100%"}, {"frequency_cm-1": 151, "symmetry": "B (∥ c)", "relative_intensity": 30, "raman_active": true, "kinetic_energy": "Se 93%", "motion": "stretches Hg–Se"}, {"frequency_cm-1": 155, "symmetry": "E (⊥ c)", "relative_intensity": 20, "raman_active": true, "kinetic_energy": "Se 79%, Hg 18%", "motion": "stretches Hg–Se"}, {"frequency_cm-1": 156, "symmetry": "B (∥ c)", "relative_intensity": 16, "raman_active": true, "kinetic_energy": "Se 72%, Hg 20%", "motion": "stretches Hg–Se"}, {"frequency_cm-1": 163, "symmetry": "A", "relative_intensity": null, "raman_active": true, "kinetic_energy": "Se 100%", "motion": "stretches Hg–Se"}, {"frequency_cm-1": 190, "symmetry": "A", "relative_intensity": null, "raman_active": true, "kinetic_energy": "Se 100%", "motion": "stretches Sn–Se"}, {"frequency_cm-1": 219, "symmetry": "E (⊥ c)", "relative_intensity": 85, "raman_active": true, "kinetic_energy": "Se 57%, Sn 43%", "motion": "stretches Sn–Se"}, {"frequency_cm-1": 237, "symmetry": "B (∥ c)", "relative_intensity": 31, "raman_active": true, "kinetic_energy": "Se 52%, Sn 48%", "motion": "stretches Sn–Se"}]}, "structure": {"cell": {"a": 5.821, "c": 11.62}, "sites": [["Hg", "2a", 0, 0, 0], ["Hg", "2c", 0, 0.5, 0.25], ["Sn", "2b", 0, 0, 0.5], ["Se", "8g", 0.2069, 0.2734, 0.637]], "relaxed_in": "r²SCAN+rVV10", "starting_structure": "a measured one from the Crystallography Open Database"}, "ground_state": {"method": "r²SCAN+rVV10", "program": "dft", "energy_above_hull_meV_per_atom": 12, "magnetic_order": "none"}, "notes_on_the_results": {"notes": ["The second strongest line, at 219 cm⁻¹, is 85% as strong as the strongest, so a small error could make them change places.", "The Born charges, as means over directions and each element's atoms, are 2.78 for Hg, 3.14 for Sn and −2.17 for Se. A line's dipole needn't follow from the mean Born charges, since their principal values run from −2.90 to −1.20 for Se."]}, "run_times": {"this_property": ["r²SCAN+rVV10 finite-difference Γ-point phonons with their ground state (7 atoms, 200 k-points): 1.8 min on 16 vCPUs (AMD EPYC).", "r²SCAN DFPT permittivity and Born charges with their ground state (7 atoms, 200 k-points, further k-points of its own for the field's response): 90 s on 16 vCPUs (AMD EPYC).", "Together these used 53 vCPU-minutes."]}}